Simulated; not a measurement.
{"formula": "Sr3Au3Ge2", "space_group": "Cmcm", "property": "plasma frequency and Fermi velocity", "method": {"name": "r²SCAN", "program": "The DFT code and BoltzTraP2 26.3.1", "known_error": "In our tests on 28 metals, its plasma frequencies missed the measured ones by 13% in the median and were mostly too high, most of all in the magnets Fe and FeSn, at 1.7 and 2.6 times the measured."}, "notes": ["BoltzTraP2 interpolated the bands from 1528 irreducible k-points. The sums over the Fermi surface are at 300 K, without spin–orbit coupling. The plasma frequency is Drude's, unscreened. All electrons are taken to have one mean free path λ, which isn't calculated. Correlations that make electrons heavier are left out."], "structure": {"cell": {"a": 4.502, "b": 11.264, "c": 17.163}, "sites": [["Sr", "4c", 0, 0.0502, 0.25], ["Sr", "8f", 0, 0.3603, 0.0799], ["Au", "4c", 0, 0.7589, 0.25], ["Au", "8f", 0, 0.0782, 0.062], ["Ge", "8f", 0, 0.3525, 0.6192]], "relaxed_in": "r²SCAN", "starting_structure": "a calculated one from the Alexandria database"}, "values": {"plasma_frequency_eV": 2.23, "rms_fermi_velocity_1e5_m_per_s": 4.38, "resistivity_times_mean_free_path_1e-16_ohm_m2": 47.2, "lowest_plasma_frequency_eV": 0.74, "highest_plasma_frequency_eV": 2.86, "resistivity_times_mean_free_path_along_best_axis_1e-16_ohm_m2": 30.2, "resistivity_times_mean_free_path_along_worst_axis_1e-16_ohm_m2": 319}, "ground_state": {"method": "r²SCAN", "program": "dft", "energy_above_hull_meV_per_atom": 44, "magnetic_order": "none"}, "notes_on_the_results": {"notes": ["The plasma frequency is 2.86 eV along c, 2.48 along a and 0.74 along b, with a root mean square of 2.23. On their own k-mesh, these sums have 0.27 states per eV and atom at the Fermi level.", "The resistivity times λ is 30.2 × 10⁻¹⁶ Ω m² along c, 36.7 along a and 319 along b, with a harmonic mean of 47.2."]}, "run_times": {"this_property": ["r²SCAN single point with band energies, 10 runs (16 atoms, 120 k-points): from 20 s (bands at 42 k-points) to 3.2 min (bands at 320 k-points) on 16 vCPUs (Intel Xeon), summing to 14 min.", "BoltzTraP2, band interpolation and Boltzmann transport, 5 runs (16 atoms, 8 bands): from 2 s (42 irreducible k-points) to 13 s (1,528 irreducible k-points) on 4 vCPUs (AMD EPYC), summing to 25 s.", "Together these used 3.9 vCPU-hours."]}}